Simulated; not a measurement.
{"formula": "Ti4FeCo", "space_group": "Cmmm", "property": "relaxed structure and formation energy", "method": {"name": "r²SCAN", "program": "dft", "known_error": "On magnetic metals in our tests, it missed measured formation enthalpies by 0.08 eV per atom and volumes by 2% on average. Its competing phases and elements may have used any of our builds. Put on one zero, their energies agreed within 0.13 meV per atom in nine of ten, but about one magnetic run in fifty ended in another state."}, "notes": ["A learned potential took the relaxation's first steps, and DFT finished it. No distortion of lower symmetry was looked for, except any that an order of spins or orbitals brings, so the crystal may be unstable against one.", "The hull is built from a list of measured and predicted phases of these elements, in the same method. Most of those were relaxed by a learned potential and then loosely by DFT, which in a few left the potential's cell as it was.", "In our tests the cohesive energies of 22 transition metals missed by 0.4 eV per atom on average, and a compound carries its elements' errors in proportion.", "The states at the Fermi level are averaged over about 0.1 eV.", "A label such as Ti1 counts that element's sites, in the structure's order.", "The formation energy is relative to ω-Ti (lower in r²SCAN than its usual form), ferromagnetic bcc Fe and ferromagnetic fcc Co (lower in r²SCAN than its usual form).", "r²SCAN puts the magnetic metals Cr, Fe and Co too low in energy beside many of their compounds, so one that has been made can seem unstable, most of all where that element is among its competing phases. In our tests, the formation energies of CoSb, Co₂P, Zr₂Co, HfCo₂, FeGe, FeSi and Cr₃Si lay about 0.1 to 0.2 eV per atom above measured ones, but those of Pt's alloys with Cr or Fe (CrPt₃, FePt, FePt₃ and Fe₃Pt) lay about as far below.", "r²SCAN can give a metal moments that are too large, or that the real one lacks, and can choose the wrong order."], "structure": {"cell": {"a": 4.253, "b": 9.605, "c": 4.242}, "sites": [["Ti", "4i", 0, 0.3469, 0], ["Ti", "4j", 0, 0.1519, 0.5], ["Fe", "2a", 0, 0, 0], ["Co", "2c", 0.5, 0, 0.5]], "relaxed_in": "r²SCAN", "before_relaxation": {"source": "a calculated one from the Alexandria database", "space_group": "Cmmm", "cell": {"a": 4.223, "b": 9.546, "c": 4.227}, "sites": [["Ti", "4i", 0, 0.345, 0], ["Ti", "4j", 0, 0.1547, 0.5], ["Fe", "2a", 0, 0, 0], ["Co", "2c", 0.5, 0, 0.5]]}}, "values": {"formation_energy_eV_per_atom": -0.176, "energy_above_hull_meV_per_atom": 40, "cohesive_energy_eV_per_atom": 4.86, "band_gap_eV": 0.0, "states_at_fermi_level_per_eV_per_atom": 0.82, "unenhanced_sommerfeld_coefficient_mJ_per_K2_per_mol_of_atoms": 1.94, "density_g_per_cm3": 5.87, "volume_Å3_per_atom": 14.44, "magnetic_order": "ferromagnetic", "kind_of_order_is_decided_in_this_method": true, "net_moment_μB_per_formula_unit": 1.28, "dimensions_of_bonding": 3, "is_polar": false, "nearest_neighbours_Å": {"Ti–Fe": 2.57, "Ti–Co": 2.58}, "neighbours": {"Ti1": "2 Co at 2.58 Å, 2 Fe at 2.59 Å and 9 Ti (4 at 2.83, 1 at 2.94 and 4 at 3.00 Å)", "Ti2": "2 Fe at 2.57 Å, 2 Co at 2.58 Å and 9 Ti at 2.83 to 3.00 Å", "Fe": "8 Ti (4 at 2.57 and 4 at 2.59 Å) and 4 Co at 3.00 Å", "Co": "8 Ti at 2.58 Å and 4 Fe at 3.00 Å"}, "lowest_mixture_of_other_formulas": [{"formula": "Ti2FeCo", "space_group": "Fm-3m", "share_of_atoms": 0.667, "formation_energy_eV_per_atom": -0.324, "structure_is_from": "the Materials Project"}, {"formula": "Ti", "share_of_atoms": 0.333}], "energy_above_that_mixture_meV_per_atom": 40}, "notes_on_the_results": {"notes": ["Another structure of this formula, one from Alexandria in space group P4/mmm, lies 6 meV per atom above the crystal."]}, "run_times": {"relaxation_and_ground_state": ["The learned potential PET-OMat, first guess at the structure, which DFT may not use (6 atoms): 10 s on 4 vCPUs (AMD EPYC).", "r²SCAN single point, 15 runs: from 10 s (6 atoms, 120 k-points, spin-polarised) to 60 s (6 atoms, 1,024 k-points, spin-polarised) on 4 vCPUs (Intel Xeon), summing to 7.7 min.", "r²SCAN single point, 10 runs (spin-polarised): from 12 s (12 atoms, 192 k-points, light settings) to 1.8 min (24 atoms, 256 k-points) on 16 vCPUs (Intel Xeon), summing to 5.8 min.", "r²SCAN relaxation, 5 runs (spin-polarised): from 20 s (6 atoms, 504 k-points, 6 steps) to 2.2 min (24 atoms, 256 k-points, 6 steps) on 16 vCPUs (Intel Xeon), summing to 4.8 min.", "r²SCAN single point, 2 runs (6 atoms, spin-polarised, light settings): 49 s (320 k-points) and 54 s (384 k-points) on 4 vCPUs (Intel Xeon).", "r²SCAN single point with band energies (6 atoms, 1,024 k-points, bands at 393 k-points, spin-polarised): 26 s on 16 vCPUs (Intel Xeon).", "Together these used 3.6 vCPU-hours."]}}